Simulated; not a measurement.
{"formula": "LaGdTl6", "space_group": "P4/mmm", "property": "Mössbauer parameters", "of": {"nucleus": "155Gd"}, "method": {"name": "r²SCAN", "program": "dft", "known_error": "In our tests its isomer shifts missed 17 measured ones by 0.02 mm/s on average, of a range of 0.7."}, "notes": ["The parameters are for atoms at rest. Velocities are for the γ ray of 86.5 keV. The coupling is eQVzz, for the ground level's tabulated quadrupole moment Q of +1270 mb (Stone, IAEA, INDC(NDS)-0833, 2021).", "The isomer shift is against a source in SmPd₃, from the density at the nucleus by a straight line that is fitted to the measured shifts of 17 sites. Thirteen of those sites are in closely related silicides, and none is in an oxide. In our tests on three metals, Vzz was 0.4 to 1.6 times the measured one.", "Spin–orbit coupling is left out, which can move the gradients at and beside Gd and Tl. In our tests it moved some heavy elements' by next to nothing, and Bi's in Bi₂Se₃ by over half.", "The gradients are those of the magnetic state, whose order, uneven filling of the orbitals or slight distortion can give a site a gradient or an asymmetry that the structure's symmetry forbids.", "The remaining notes are on the crystal's structure and ground state.", "r²SCAN can choose the wrong magnetic order in a metal."], "caution": "Some of these results are doubtful; see the notes after them.", "values": {"sites": {"Gd": {"isomer_shift_mm_per_s": 0.61, "quadrupole_coupling_mm_per_s": -0.77, "Vzz_1e21_V_per_m2": -1.74, "asymmetry": 0, "Vzz_axis": "along c"}}}, "structure": {"cell": {"a": 4.806, "c": 9.612}, "sites": [["La", "1a", 0, 0, 0], ["Gd", "1b", 0, 0, 0.5], ["Tl", "1c", 0.5, 0.5, 0], ["Tl", "1d", 0.5, 0.5, 0.5], ["Tl", "4i", 0, 0.5, 0.2557]], "relaxed_in": "r²SCAN", "starting_structure": "a guess, made by putting other elements into another crystal's structure, and relaxing or resizing it with learned potentials"}, "ground_state": {"method": "r²SCAN", "program": "dft", "energy_above_hull_meV_per_atom": 0, "magnetic_order": "antiferromagnetic"}, "notes_on_the_results": {"notes": ["At Gd, a coarser mesh of k-points changes the quadrupole coupling by 0.07 mm/s.", "No hyperfine field is given, since in our tests at Eu and Gd its contact part was 3 to 8 times the whole measured field."]}, "run_times": {"this_property": ["r²SCAN single point with electric field gradients, 2 runs (16 atoms, spin-polarised): 14 s (200 k-points) and 76 s (512 k-points) on 16 vCPUs."]}}